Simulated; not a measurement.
{"formula": "Sr3MgV2O9", "space_group": "P-3m1", "property": "lattice thermal conductivity", "of": {"temperature_K": 300}, "method": {"name": "harmonic phonons by finite displacements in r²SCAN", "program": "Our DFT code for the forces and phonopy 4.13 for the interpolation, with our own scripts for the force constants and sums", "known_error": "In our tests of r²SCAN, 11 of 136 crystals with a measured structure had an imaginary mode, and in 7 crystals whose lowest mode was at 20i to 73i cm⁻¹, VASP's lay within 9 cm⁻¹ of it."}, "notes": ["The remaining notes are on the crystal's structure and ground state.", "The gap in r²SCAN is typically 20 to 30% too narrow, by our tests."], "structure": {"cell": {"a": 5.466, "c": 6.717}, "sites": [["Sr", "1a", 0, 0, 0], ["Sr", "2d", "1/3", "2/3", 0.3184], ["Mg", "1b", 0, 0, 0.5], ["V", "2d", "1/3", "2/3", 0.8179], ["O", "3e", 0.5, 0, 0], ["O", "6i", 0.1737, 0.8263, 0.6775]], "relaxed_in": "r²SCAN", "starting_structure": "a calculated one from the Alexandria database"}, "values": {"conductivity_W_per_m_K": null}, "ground_state": {"method": "r²SCAN", "program": "our DFT code", "energy_above_hull_meV_per_atom": 92, "magnetic_order": "none"}, "notes_on_the_results": {"notes": ["No conductivity was calculated, since the Boltzmann equation needs every phonon to be real.", "There are imaginary modes at 4 of the 4 wavevectors that were calculated. The lowest calculated mode is 264i cm⁻¹ at Γ. It has 69% of its kinetic energy on O and 30% on V, and moves the atoms mostly perpendicular to c. O moves furthest. So the crystal would distort at 0 K."]}, "run_times": {"this_property": ["Our DFT code, r²SCAN single point (15 atoms, 144 k-points): 13 s on 4 vCPUs (Intel Xeon).", "Our DFT code, r²SCAN single point, 52 runs: from 7 s (15 atoms, 144 k-points) to 51 s (30 atoms, 72 k-points) on 16 vCPUs, summing to 22 min.", "Our DFT code, r²SCAN DFPT permittivity and Born charges with their ground state (15 atoms, 100 k-points, further k-points of its own for the field's response): 26 s on 16 vCPUs (Intel Xeon).", "phonopy, phonon spectrum and thermal properties from given force constants (15 atoms): 5 s on 4 vCPUs (AMD EPYC).", "phonopy, phonon density of states from given force constants (15 atoms): 3 s on 4 vCPUs (AMD EPYC).", "Together these used 6.1 vCPU-hours."]}}